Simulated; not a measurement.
{"formula": "TlBi3O4Br2", "space_group": "Amm2", "property": "refractive index and optical absorption", "method": {"name": "r²SCAN with spin–orbit coupling, by independent particles, with the shift that would give HSE06's gap without the coupling, and without excitons, local fields or phonons", "program": "dft", "known_error": "In our tests it missed 15 measured gaps of compounds of Tl, Pb or Bi by 0.4 eV on average, mostly too low, and eight refractive indices were 4% too high."}, "notes": ["Each transition is smeared by 0.1 eV, which limits how well an onset is placed.", "In our tests on five halides of Tl or Pb, HSE06's gap with the coupling was 0.4 to 1.0 eV narrower than the measured one.", "The remaining notes are on the crystal's structure and ground state.", "The gap in r²SCAN is typically 20 to 30% too narrow, by our tests.", "With spin–orbit coupling a gap in r²SCAN is usually too narrow, so it needn't be nearer the real one than the gap without."], "values": {"refractive_index_at_long_wavelengths": 2.4, "electronic_permittivity": 5.76, "refractive_index_at_589_nm": 2.57, "refractive_index_at_589_nm_by_polarisation": {"along a": 2.64, "along b": 2.64, "along c": 2.43}, "birefringence_at_long_wavelengths": 0.171, "birefringence_at_589_nm": 0.21, "abbe_number": null, "onset_of_direct_absorption_at_1_per_μm_eV": 2.61, "onset_above_band_gap_eV": 0.57, "onset_of_direct_absorption_at_10_per_μm_eV": 3.46, "direct_absorption_at_589_nm_per_μm": 0, "efficiency_of_an_ideal_solar_cell_0.5_μm_thick_by_direct_absorption_percent": 7.7}, "structure": {"cell": {"a": 5.636, "b": 5.622, "c": 13.463}, "sites": [["Tl", "2a", 0, 0, 0], ["Bi", "2a", 0, 0, 0.2895], ["Bi", "2b", 0.5, 0, 0.4543], ["Bi", "2b", 0.5, 0, 0.7901], ["O", "8f", 0.2617, 0.2382, 0.3715], ["Br", "2a", 0, 0, 0.6555], ["Br", "2b", 0.5, 0, 0.1427]], "relaxed_in": "r²SCAN", "starting_structure": "a calculated one, made by putting other elements into a structure from the Materials Project or the Crystallography Open Database and relaxing it with the learned potential PET-OMat"}, "ground_state": {"method": "r²SCAN", "program": "dft", "energy_above_hull_meV_per_atom": 9, "magnetic_order": "none"}, "notes_on_the_results": {"notes": ["Every transition is moved up by 0.47 eV, which without the coupling would make the least direct gap 2.91 eV, as in HSE06. The coupling narrows r²SCAN's least direct gap by 0.30 eV, to 2.14 eV, which the shift makes 2.61 eV. It narrows r²SCAN's band gap by 0.30 eV, and the same change turns the 2.34 eV in HSE06 into 2.03 eV.", "All polarisations reach 1 per μm together, at 2.61 eV.", "Up to 10 eV, the mean ε₂, smoothed by 0.1 eV, has peaks of 7.7 at 4.9 eV, 7.6 at 5.6 eV and 6.7 at 7.3 eV.", "The mean index rises by 0.2312 from 656 to 486 nm, for an Abbe number of 6.8, which doesn't count, since the crystal absorbs at or near those wavelengths.", "Sunlight (AM1.5G) offers 13.8 mA/cm² above the band gap of 2.03 eV, of which a film 500 nm thick on a mirror, with no reflection at its front, absorbs 4.9 by direct transitions. With only the radiative loss of a perfect absorber with that gap, a film's efficiency would be 7.7%. With so indirect a gap a real film also absorbs with a phonon's help, as silicon does, and could be far more efficient.", "Without the coupling, by the same functional and shift, absorption would reach 1 per μm at 2.99 eV, which is 0.65 eV above its band gap of 2.34 eV; the spread between polarisations would be 0.28 eV; the index at 589 nm would be 2.46; a film's efficiency would be 3.6%."]}, "run_times": {"this_property": ["r²SCAN single point, 2 runs (10 atoms): 6 s (48 k-points) and 12 s (200 k-points) on 4 vCPUs (AMD EPYC).", "HSE06 single point with band energies (10 atoms, 48 k-points, bands at 1 k-point): 20 s on 16 vCPUs (Intel Xeon).", "r²SCAN+SOC single point with band energies (10 atoms, 48 k-points, with a search for the band edges over many further k-points): 18 s on 16 vCPUs (Intel Xeon).", "r²SCAN+SOC single point with independent-particle optics (10 atoms, 75 k-points, 4,800-point k-mesh for the optics, 178 bands): 10 min on 16 vCPUs (Intel Xeon).", "r²SCAN single point with independent-particle optics (10 atoms, 75 k-points, 4,800-point k-mesh for the optics, 89 bands): 98 s on 16 vCPUs (Intel Xeon).", "r²SCAN single point with independent-particle optics (10 atoms, 96 k-points, 48-point k-mesh for the optics, 89 bands, k·p interpolation between the k-points): 34 s on 4 vCPUs (AMD EPYC).", "Together these used 3.4 vCPU-hours."]}}